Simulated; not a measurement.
{"series": "exchange with a surface group, as the reaction changes (crystal: AlN; face: (0001)-2×2 with N adatoms; cover of the other sites: H; at a surface N adatom)", "what_changes": "the reaction", "about": "These values are gathered from the members' own records, and the series may have further members that aren't given here. A pair of members is compared in the methods that have both. The methods disagree on it if two put it in opposite orders, each by more than any stated margin, and it's otherwise too close to tell if one is within that margin. Signs are counted likewise. A percentage is null where the mean size is within the margin. Agreement between methods doesn't show that they're right.", "quantities": [{"quantity": "the barrier from the lowest earlier minimum on the surface to the saddle, in eV", "methods_and_checks": ["Plane-wave PAW DFT on slabs in VASP 6.6.1, with no zero-point terms. A learned potential proposed the structures, r²SCAN+rVV10 converged them, and any other method is a single point on those. This sort of step hasn't been checked against measurements. Where 17 of our saddles' energies from the gas were set against experiments, mostly for small molecules on silicon and metals, r²SCAN+rVV10 was off by 0.38 eV on average (70% of their mean size), and too low in 16. On the same structures the error was 0.30 eV (55%) in rev-vdW-DF2, 0.28 eV (51%) in RPBE. These checks, and any counts of repeated searches, are from calculations in our DFT code, another code. On our DFT code's structures for 81 cases, VASP's barriers and energies differed from that code's by a mean 0.016 eV in r²SCAN+rVV10 (1.4% of their mean size), by 0.009 eV or less in HSE06-D3(BJ) and RPBE (under 1%), and by 0.031 eV in rev-vdW-DF2 (3%). In the 38 quickest of 64 cases that were repeated whole, r²SCAN+rVV10's values differed by a median 0.013 eV (1%). But three of those searches ended with another path or site, and had values up to fourfold, or 1.5 eV, apart. RPBE has no dispersion term, so can put a state that dispersion binds, as it does a large adsorbed molecule, far too high. The methods' agreement is therefore also counted without it."], "members": [{"member": "B(C₂H₅)₃(g) + H* → B(C₂H₅)₂* + C₂H₆(g)", "note": "Its own record lists a doubt. Its barrier is out of a deeper well, in which a ligand has passed to the surface.", "r²SCAN+rVV10": 1.28, "HSE06-D3(BJ)": 1.41, "rev-vdW-DF2": 1.22, "RPBE": 1.05}, {"member": "SiH₂Cl₂(g) + H* → SiH₂Cl* + HCl(g)", "note": "Its own record lists a doubt. Its barrier is out of a deeper well, in which a ligand has passed to the surface.", "r²SCAN+rVV10": 2.22, "HSE06-D3(BJ)": 2.3, "rev-vdW-DF2": 2.04, "RPBE": 1.99}], "agreement": {"margin": 0.03, "all methods but RPBE": {"on_each_member's_sign": {"agree": 2, "disagree": 0}, "on_each_pair's_order": {"agree": 1, "disagree": 0}}, "all methods": {"on_each_member's_sign": {"agree": 2, "disagree": 0}, "on_each_pair's_order": {"agree": 1, "disagree": 0}}, "HSE06-D3(BJ) against r²SCAN+rVV10": {"on_each_member's_sign": {"agree": 2, "disagree": 0}, "on_each_pair's_order": {"agree": 1, "disagree": 0}, "mean_difference": 0.105, "mean_absolute_difference_as_percent_of_the_mean_size": 6.0, "mean_absolute_difference_in_changes_between_members_as_percent_of_their_mean_size": 5.3}, "rev-vdW-DF2 against r²SCAN+rVV10": {"on_each_member's_sign": {"agree": 2, "disagree": 0}, "on_each_pair's_order": {"agree": 1, "disagree": 0}, "mean_difference": -0.12, "mean_absolute_difference_as_percent_of_the_mean_size": 6.9, "mean_absolute_difference_in_changes_between_members_as_percent_of_their_mean_size": 12.8}, "RPBE against r²SCAN+rVV10": {"on_each_member's_sign": {"agree": 2, "disagree": 0}, "on_each_pair's_order": {"agree": 1, "disagree": 0}, "mean_difference": -0.23, "mean_absolute_difference_as_percent_of_the_mean_size": 13.1, "mean_absolute_difference_in_changes_between_members_as_percent_of_their_mean_size": 0.0}}}, {"quantity": "the largest rise on the whole way from the reactants to the products, any desorption included, in eV", "methods_and_checks": ["Plane-wave PAW DFT on slabs in VASP 6.6.1, with no zero-point terms. A learned potential proposed the structures, r²SCAN+rVV10 converged them, and any other method is a single point on those. This sort of step hasn't been checked against measurements. Where 17 of our saddles' energies from the gas were set against experiments, mostly for small molecules on silicon and metals, r²SCAN+rVV10 was off by 0.38 eV on average (70% of their mean size), and too low in 16. On the same structures the error was 0.30 eV (55%) in rev-vdW-DF2, 0.28 eV (51%) in RPBE. These checks, and any counts of repeated searches, are from calculations in our DFT code, another code. On our DFT code's structures for 81 cases, VASP's barriers and energies differed from that code's by a mean 0.016 eV in r²SCAN+rVV10 (1.4% of their mean size), by 0.009 eV or less in HSE06-D3(BJ) and RPBE (under 1%), and by 0.031 eV in rev-vdW-DF2 (3%). In the 38 quickest of 64 cases that were repeated whole, r²SCAN+rVV10's values differed by a median 0.013 eV (1%). But three of those searches ended with another path or site, and had values up to fourfold, or 1.5 eV, apart. RPBE has no dispersion term, so can put a state that dispersion binds, as it does a large adsorbed molecule, far too high. The methods' agreement is therefore also counted without it."], "members": [{"member": "B(C₂H₅)₃(g) + H* → B(C₂H₅)₂* + C₂H₆(g)", "note": "Its own record lists a doubt. Its barrier is out of a deeper well, in which a ligand has passed to the surface.", "r²SCAN+rVV10": 1.28, "HSE06-D3(BJ)": 1.41, "rev-vdW-DF2": 1.22, "RPBE": 1.05}, {"member": "SiH₂Cl₂(g) + H* → SiH₂Cl* + HCl(g)", "note": "Its own record lists a doubt. Its barrier is out of a deeper well, in which a ligand has passed to the surface.", "r²SCAN+rVV10": 2.28, "HSE06-D3(BJ)": 2.41, "rev-vdW-DF2": 2.04, "RPBE": 1.99}], "agreement": {"margin": 0.03, "all methods but RPBE": {"on_each_member's_sign": {"agree": 2, "disagree": 0}, "on_each_pair's_order": {"agree": 1, "disagree": 0}}, "all methods": {"on_each_member's_sign": {"agree": 2, "disagree": 0}, "on_each_pair's_order": {"agree": 1, "disagree": 0}}, "HSE06-D3(BJ) against r²SCAN+rVV10": {"on_each_member's_sign": {"agree": 2, "disagree": 0}, "on_each_pair's_order": {"agree": 1, "disagree": 0}, "mean_difference": 0.13, "mean_absolute_difference_as_percent_of_the_mean_size": 7.3, "mean_absolute_difference_in_changes_between_members_as_percent_of_their_mean_size": 0.0}, "rev-vdW-DF2 against r²SCAN+rVV10": {"on_each_member's_sign": {"agree": 2, "disagree": 0}, "on_each_pair's_order": {"agree": 1, "disagree": 0}, "mean_difference": -0.15, "mean_absolute_difference_as_percent_of_the_mean_size": 8.4, "mean_absolute_difference_in_changes_between_members_as_percent_of_their_mean_size": 18.0}, "RPBE against r²SCAN+rVV10": {"on_each_member's_sign": {"agree": 2, "disagree": 0}, "on_each_pair's_order": {"agree": 1, "disagree": 0}, "mean_difference": -0.26, "mean_absolute_difference_as_percent_of_the_mean_size": 14.6, "mean_absolute_difference_in_changes_between_members_as_percent_of_their_mean_size": 6.0}}}, {"quantity": "the saddle's energy from the gas, in eV", "methods_and_checks": ["Plane-wave PAW DFT on slabs in VASP 6.6.1, with no zero-point terms. A learned potential proposed the structures, r²SCAN+rVV10 converged them, and any other method is a single point on those. This sort of step hasn't been checked against measurements. Where 17 of our saddles' energies from the gas were set against experiments, mostly for small molecules on silicon and metals, r²SCAN+rVV10 was off by 0.38 eV on average (70% of their mean size), and too low in 16. On the same structures the error was 0.30 eV (55%) in rev-vdW-DF2, 0.28 eV (51%) in RPBE. These checks, and any counts of repeated searches, are from calculations in our DFT code, another code. On our DFT code's structures for 81 cases, VASP's barriers and energies differed from that code's by a mean 0.016 eV in r²SCAN+rVV10 (1.4% of their mean size), by 0.009 eV or less in HSE06-D3(BJ) and RPBE (under 1%), and by 0.031 eV in rev-vdW-DF2 (3%). In the 38 quickest of 64 cases that were repeated whole, r²SCAN+rVV10's values differed by a median 0.013 eV (1%). But three of those searches ended with another path or site, and had values up to fourfold, or 1.5 eV, apart. RPBE has no dispersion term, so can put a state that dispersion binds, as it does a large adsorbed molecule, far too high. The methods' agreement is therefore also counted without it."], "members": [{"member": "B(C₂H₅)₃(g) + H* → B(C₂H₅)₂* + C₂H₆(g)", "note": "Its own record lists a doubt. Its barrier is out of a deeper well, in which a ligand has passed to the surface.", "r²SCAN+rVV10": -0.76, "HSE06-D3(BJ)": -0.97, "rev-vdW-DF2": -0.66, "RPBE": 0.95}, {"member": "SiH₂Cl₂(g) + H* → SiH₂Cl* + HCl(g)", "note": "Its own record lists a doubt. Its barrier is out of a deeper well, in which a ligand has passed to the surface.", "r²SCAN+rVV10": 0.2, "HSE06-D3(BJ)": 0.03, "rev-vdW-DF2": 0.22, "RPBE": 1.0}], "agreement": {"margin": 0.03, "all methods but RPBE": {"on_each_member's_sign": {"agree": 1, "disagree": 0, "too_close_to_tell": 1}, "on_each_pair's_order": {"agree": 1, "disagree": 0}}, "all methods": {"on_each_member's_sign": {"agree": 0, "disagree": 1, "too_close_to_tell": 1}, "on_each_pair's_order": {"agree": 1, "disagree": 0}}, "HSE06-D3(BJ) against r²SCAN+rVV10": {"on_each_member's_sign": {"agree": 1, "disagree": 0, "too_close_to_tell": 1}, "on_each_pair's_order": {"agree": 1, "disagree": 0}, "mean_difference": -0.19, "mean_absolute_difference_as_percent_of_the_mean_size": 39.6, "mean_absolute_difference_in_changes_between_members_as_percent_of_their_mean_size": 4.2}, "rev-vdW-DF2 against r²SCAN+rVV10": {"on_each_member's_sign": {"agree": 2, "disagree": 0}, "on_each_pair's_order": {"agree": 1, "disagree": 0}, "mean_difference": 0.06, "mean_absolute_difference_as_percent_of_the_mean_size": 12.5, "mean_absolute_difference_in_changes_between_members_as_percent_of_their_mean_size": 8.3}, "RPBE against r²SCAN+rVV10": {"on_each_member's_sign": {"agree": 1, "disagree": 1}, "on_each_pair's_order": {"agree": 1, "disagree": 0}, "mean_difference": 1.25, "mean_absolute_difference_as_percent_of_the_mean_size": 261.5, "mean_absolute_difference_in_changes_between_members_as_percent_of_their_mean_size": 94.8}}}, {"quantity": "the adsorption energy, in eV", "methods_and_checks": ["Plane-wave PAW DFT on slabs in VASP 6.6.1, with no zero-point terms. A learned potential proposed the structures, r²SCAN+rVV10 converged them, and any other method is a single point on those. This sort of step hasn't been checked against measurements. Where 17 of our saddles' energies from the gas were set against experiments, mostly for small molecules on silicon and metals, r²SCAN+rVV10 was off by 0.38 eV on average (70% of their mean size), and too low in 16. On the same structures the error was 0.30 eV (55%) in rev-vdW-DF2, 0.28 eV (51%) in RPBE. These checks, and any counts of repeated searches, are from calculations in our DFT code, another code. On our DFT code's structures for 81 cases, VASP's barriers and energies differed from that code's by a mean 0.016 eV in r²SCAN+rVV10 (1.4% of their mean size), by 0.009 eV or less in HSE06-D3(BJ) and RPBE (under 1%), and by 0.031 eV in rev-vdW-DF2 (3%). In the 38 quickest of 64 cases that were repeated whole, r²SCAN+rVV10's values differed by a median 0.013 eV (1%). But three of those searches ended with another path or site, and had values up to fourfold, or 1.5 eV, apart. RPBE has no dispersion term, so can put a state that dispersion binds, as it does a large adsorbed molecule, far too high. The methods' agreement is therefore also counted without it."], "members": [{"member": "B(C₂H₅)₃(g) + H* → B(C₂H₅)₂* + C₂H₆(g)", "note": "Its own record lists a doubt. In its adsorbed state a bond of the surface's own has already changed. Its barrier is out of a deeper well, in which a ligand has passed to the surface.", "r²SCAN+rVV10": -1.22, "HSE06-D3(BJ)": -1.56, "rev-vdW-DF2": -1.14, "RPBE": 0.37}, {"member": "SiH₂Cl₂(g) + H* → SiH₂Cl* + HCl(g)", "note": "Its own record lists a doubt. Its barrier is out of a deeper well, in which a ligand has passed to the surface.", "r²SCAN+rVV10": -0.43, "HSE06-D3(BJ)": -0.57, "rev-vdW-DF2": -0.4, "RPBE": 0.15}], "agreement": {"margin": 0.03, "all methods but RPBE": {"on_each_member's_sign": {"agree": 2, "disagree": 0}, "on_each_pair's_order": {"agree": 1, "disagree": 0}}, "all methods": {"on_each_member's_sign": {"agree": 0, "disagree": 2}, "on_each_pair's_order": {"agree": 0, "disagree": 1}}, "HSE06-D3(BJ) against r²SCAN+rVV10": {"on_each_member's_sign": {"agree": 2, "disagree": 0}, "on_each_pair's_order": {"agree": 1, "disagree": 0}, "mean_difference": -0.24, "mean_absolute_difference_as_percent_of_the_mean_size": 29.1, "mean_absolute_difference_in_changes_between_members_as_percent_of_their_mean_size": 25.3}, "rev-vdW-DF2 against r²SCAN+rVV10": {"on_each_member's_sign": {"agree": 2, "disagree": 0}, "on_each_pair's_order": {"agree": 1, "disagree": 0}, "mean_difference": 0.055, "mean_absolute_difference_as_percent_of_the_mean_size": 6.7, "mean_absolute_difference_in_changes_between_members_as_percent_of_their_mean_size": 6.3}, "RPBE against r²SCAN+rVV10": {"on_each_member's_sign": {"agree": 0, "disagree": 2}, "on_each_pair's_order": {"agree": 0, "disagree": 1}, "mean_difference": 1.08, "mean_absolute_difference_as_percent_of_the_mean_size": 131.5, "mean_absolute_difference_in_changes_between_members_as_percent_of_their_mean_size": 127.8}}}, {"quantity": "the reaction energy, in eV", "methods_and_checks": ["Plane-wave PAW DFT on slabs in VASP 6.6.1, with no zero-point terms. A learned potential proposed the structures, r²SCAN+rVV10 converged them, and any other method is a single point on those. This sort of step hasn't been checked against measurements. Where 17 of our saddles' energies from the gas were set against experiments, mostly for small molecules on silicon and metals, r²SCAN+rVV10 was off by 0.38 eV on average (70% of their mean size), and too low in 16. On the same structures the error was 0.30 eV (55%) in rev-vdW-DF2, 0.28 eV (51%) in RPBE. These checks, and any counts of repeated searches, are from calculations in our DFT code, another code. On our DFT code's structures for 81 cases, VASP's barriers and energies differed from that code's by a mean 0.016 eV in r²SCAN+rVV10 (1.4% of their mean size), by 0.009 eV or less in HSE06-D3(BJ) and RPBE (under 1%), and by 0.031 eV in rev-vdW-DF2 (3%). In the 38 quickest of 64 cases that were repeated whole, r²SCAN+rVV10's values differed by a median 0.013 eV (1%). But three of those searches ended with another path or site, and had values up to fourfold, or 1.5 eV, apart. RPBE has no dispersion term, so can put a state that dispersion binds, as it does a large adsorbed molecule, far too high. The methods' agreement is therefore also counted without it."], "members": [{"member": "B(C₂H₅)₃(g) + H* → B(C₂H₅)₂* + C₂H₆(g)", "note": "Its own record lists a doubt. In RPBE another of its products lies lower. Its barrier is out of a deeper well, in which a ligand has passed to the surface.", "r²SCAN+rVV10": -1.35, "HSE06-D3(BJ)": -1.51, "rev-vdW-DF2": -1.3, "RPBE": -0.63}, {"member": "SiH₂Cl₂(g) + H* → SiH₂Cl* + HCl(g)", "note": "Its own record lists a doubt. Its barrier is out of a deeper well, in which a ligand has passed to the surface.", "r²SCAN+rVV10": -0.13, "HSE06-D3(BJ)": -0.32, "rev-vdW-DF2": -0.12, "RPBE": 0.36}], "agreement": {"margin": 0.03, "all methods but RPBE": {"on_each_member's_sign": {"agree": 2, "disagree": 0}, "on_each_pair's_order": {"agree": 1, "disagree": 0}}, "all methods": {"on_each_member's_sign": {"agree": 1, "disagree": 1}, "on_each_pair's_order": {"agree": 1, "disagree": 0}}, "HSE06-D3(BJ) against r²SCAN+rVV10": {"on_each_member's_sign": {"agree": 2, "disagree": 0}, "on_each_pair's_order": {"agree": 1, "disagree": 0}, "mean_difference": -0.175, "mean_absolute_difference_as_percent_of_the_mean_size": 23.6, "mean_absolute_difference_in_changes_between_members_as_percent_of_their_mean_size": 2.5}, "rev-vdW-DF2 against r²SCAN+rVV10": {"on_each_member's_sign": {"agree": 2, "disagree": 0}, "on_each_pair's_order": {"agree": 1, "disagree": 0}, "mean_difference": 0.03, "mean_absolute_difference_as_percent_of_the_mean_size": 4.1, "mean_absolute_difference_in_changes_between_members_as_percent_of_their_mean_size": 3.3}, "RPBE against r²SCAN+rVV10": {"on_each_member's_sign": {"agree": 1, "disagree": 1}, "on_each_pair's_order": {"agree": 1, "disagree": 0}, "mean_difference": 0.605, "mean_absolute_difference_as_percent_of_the_mean_size": 81.8, "mean_absolute_difference_in_changes_between_members_as_percent_of_their_mean_size": 18.9}}}]}